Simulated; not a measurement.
{"formula": "Li2Au4AlSn", "space_group": "R-3m", "property": "Mössbauer parameters", "of": {"nucleus": "119Sn"}, "method": {"name": "r²SCAN", "program": "dft", "known_error": "In our tests its isomer shifts missed 27 measured ones by 0.12 mm/s on average, and its splittings were typically a quarter off, and too large for tin(II)."}, "notes": ["The parameters are for atoms at rest. Velocities are for the γ ray of 23.87 keV. The splitting has the sign of eQVzz, for the excited level's tabulated quadrupole moment Q of −132 mb (Stone, IAEA, INDC(NDS)-0833, 2021).", "The isomer shift is against CaSnO₃ or SnO₂, from the density at the nucleus by a straight line that is fitted to the measured shifts of 27 sites. How well it ranks similar crystals hasn't been tested.", "Spin–orbit coupling is left out, which can move the gradients at and beside Au and Sn. In our tests it moved some heavy elements' by next to nothing, and Bi's in Bi₂Se₃ by over half."], "structure": {"cell": {"a": 4.51, "c": 22.724}, "sites": [["Li", "6c", 0, 0, 0.2484], ["Au", "6c", 0, 0, 0.1138], ["Au", "6c", 0, 0, 0.3666], ["Al", "3a", 0, 0, 0], ["Sn", "3b", 0, 0, 0.5]], "relaxed_in": "r²SCAN", "starting_structure": "a calculated one from the Alexandria database"}, "values": {"sites": {"Sn": {"isomer_shift_mm_per_s": 2.01, "quadrupole_splitting_mm_per_s": -0.36, "Vzz_1e21_V_per_m2": 4.31, "asymmetry": 0, "Vzz_axis": "along c (towards a neighbouring Au)"}}}, "ground_state": {"method": "r²SCAN", "program": "dft", "energy_above_hull_meV_per_atom": 1, "magnetic_order": "none"}, "notes_on_the_results": {"notes": ["By Löwdin's projections, Sn's valence shell holds 1.63 s and 3.20 p electrons, of which the p orbital along the axis of Vzz holds 1.05 electrons, and the two across it 1.08 each on average. These counts move charge from anions to cations, so they compare only between sites with like neighbours, and to about 0.03 electron. In our tests an imbalance of under 0.2 electron followed the gradient poorly. In a few test crystals an s electron was worth about +3.6 mm/s of shift, and a p electron −0.4."]}, "run_times": {"this_property": ["r²SCAN single point with electric field gradients (8 atoms, 2,916 k-points): 17 s on 16 vCPUs (Intel Xeon).", "r²SCAN single point with electric field gradients (8 atoms, 1,372 k-points): 46 s on 4 vCPUs (Intel Xeon).", "r²SCAN single point (8 atoms, 864 k-points): 35 s on 4 vCPUs (Intel Xeon).", "Together these used 9.9 vCPU-minutes."]}}